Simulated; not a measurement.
{"formula": "C8H17B10NO", "space_group": "P2_1", "property": "orbital make-up of the electronic states", "method": {"name": "r²SCAN+rVV10, with Löwdin's projections of the states", "program": "our DFT code", "known_error": "In our tests on 61 crystals, our DFT code and VASP agreed within 0.05 eV on a centre and 1 point on a share nine times in ten, but another choice of orbitals often changes a share by 10 to 60% of itself, and typically moves a centre by 0.1 eV, or by 0.3 for an early metal's d and 0.7 for a metal's p."}, "notes": ["Our DFT code projects the states on free atoms' orbitals, made orthogonal by Löwdin's method, and our own script averages over energy, so counts and shares are approximate.", "A shell's centre is the mean energy of the middle 80% of its filled states, over all its element's atoms, and its marks are the means around their 10% and 90% points. Its count includes its share of the bonds, so a formally empty shell has one too.", "What a shell has below the lowest energy that is counted, as in the 2s bands of N, O and F, is left out, so its count can be short.", "Energies are from the valence-band top, and states are counted down to −12 eV. A shell may have gaps between its marks, so its centre is a mean and needn't be a level. Weight in a distant band can pull a mark far out, and the centre too.", "The shares of the highest filled and the lowest empty state are means over any states that are degenerate with them. Those within 0.3 eV can differ, since a flatter band nearby can outweigh that state.", "The rest of the states lies in shells that aren't named, such as most elements' outer s, or in no orbital, as between the atoms.", "The remaining notes are on the crystal's structure and ground state.", "In a crystal of molecules, the gap in r²SCAN+rVV10 was typically 35 to 45% narrower than by G₀W₀ in our tests."], "structure": {"cell": {"a": 10.145, "b": 6.714, "c": 10.134, "beta": 105.16}, "sites": [["C", "2a", 0.0011, 0, 0.1188], ["C", "2a", 0.1099, 0.9465, 0.2527], ["C", "2a", 0.14, 0.4259, 0.8825], ["C", "2a", 0.234, 0.5563, 0.8509], ["C", "2a", 0.2947, 0.1692, 0.9151], ["C", "2a", 0.316, 0.7279, 0.3867], ["C", "2a", 0.3627, 0.4863, 0.8507], ["C", "2a", 0.394, 0.2879, 0.8833], ["H", "2a", 0.0037, 0.6625, 0.8834], ["H", "2a", 0.0544, 0.3246, 0.6185], ["H", "2a", 0.0431, 0.2381, 0.372], ["H", "2a", 0.0783, 0.0481, 0.9657], ["H", "2a", 0.1044, 0.5667, 0.233], ["H", "2a", 0.1529, 0.9885, 0.6397], ["H", "2a", 0.193, 0.5599, 0.5404], ["H", "2a", 0.2048, 0.7096, 0.8249], ["H", "2a", 0.2516, 0.2385, 0.2182], ["H", "2a", 0.2882, 0.8124, 0.1375], ["H", "2a", 0.3151, 0.0136, 0.9426], ["H", "2a", 0.3482, 0.2539, 0.5358], ["H", "2a", 0.381, 0.6005, 0.3854], ["H", "2a", 0.4358, 0.8227, 0.6283], ["H", "2a", 0.437, 0.5845, 0.8247], ["H", "2a", 0.4926, 0.2257, 0.8836], ["H", "2a", 0.4988, 0.9746, 0.3778], ["B", "2a", 0.062, 0.8571, 0.3918], ["B", "2a", 0.1214, 0.104, 0.3874], ["B", "2a", 0.1493, 0.7063, 0.3003], ["B", "2a", 0.1824, 0.9564, 0.5358], ["B", "2a", 0.2004, 0.7091, 0.481], ["B", "2a", 0.2467, 0.1059, 0.2941], ["B", "2a", 0.2641, 0.86, 0.2407], ["B", "2a", 0.2966, 0.1111, 0.4752], ["B", "2a", 0.3453, 0.8666, 0.5325], ["B", "2a", 0.3845, 0.9587, 0.3835], ["O", "2a", 0.0391, 0.9314, 0.0035], ["N", "2a", 0.1705, 0.2352, 0.9144]], "relaxed_in": "r²SCAN+rVV10", "starting_structure": "a measured one from the Crystallography Open Database"}, "values": {"filled_shells": {"C 2p": {"electrons_per_atom": 2.9, "centre_eV": -4.79, "lower_mark_eV": -9.6, "upper_mark_eV": -0.8}, "H 1s": {"electrons_per_atom": 0.8, "centre_eV": -3.89, "lower_mark_eV": -8.0, "upper_mark_eV": -1.4}, "B 2p": {"electrons_per_atom": 2.2, "centre_eV": -3.39, "lower_mark_eV": -8.4, "upper_mark_eV": -1.3}, "O 2p": {"electrons_per_atom": 4.8, "centre_eV": -2.76, "lower_mark_eV": -7.5, "upper_mark_eV": 0.0}, "N 2p": {"electrons_per_atom": 3.6, "centre_eV": -3.31, "lower_mark_eV": -9.2, "upper_mark_eV": -0.3}}, "shares_within_0.3_eV_of_the_valence_band_top_percent": {"O 2p": 49, "C 2p": 21, "N 2p": 15, "B 2p": 4, "H 1s": 4, "the rest": 6}, "shares_within_0.3_eV_of_the_conduction_band_bottom_percent": {"C 2p": 66, "N 2p": 25, "B 2p": 2, "O 2p": 1, "the rest": 6}, "shares_of_the_highest_filled_state_percent": {"O 2p": 57, "C 2p": 18, "N 2p": 10, "B 2p": 6, "H 1s": 4, "the rest": 6}, "shares_of_the_lowest_empty_state_percent": {"C 2p": 66, "N 2p": 24, "B 2p": 1, "O 2p": 1, "H 1s": 1, "the rest": 7}}, "ground_state": {"method": "r²SCAN+rVV10", "program": "our DFT code", "energy_above_hull_meV_per_atom": 236, "magnetic_order": "none"}, "run_times": {"this_property": ["Our DFT code, r²SCAN+rVV10 single point with density of states (74 atoms, 36 k-points, 324-point k-mesh for the density of states): 6.5 min on 16 vCPUs (Intel Xeon)."]}}